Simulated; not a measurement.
{"formula": "Fe6O5F7", "space_group": "P1", "property": "effective masses", "method": {"name": "r²SCAN+U without spin–orbit coupling or phonons, as the bare bands' conductivity masses, averaged over each edge's carriers at 300 K", "program": "The DFT code and BoltzTraP2 26.3.1"}, "notes": ["A carrier's mass is the harmonic mean over directions.", "The distance to the next band is the least at one k-point, among the states within 0.1 eV of the edge.", "A density-of-states mass is that of one band with both spins which would hold as many carriers.", "The moments are held in their order, which a real crystal may have lost at 300 K. Another order, even of nearly the same energy, can halve or double a heavy mass.", "Values are capped at 50 mₑ. A heavier mass is only rough, and the interpolation's noise can make it far too light.", "These masses can depend strongly on the U, and with the same U two codes differed by a quarter in one of our tests. Real carriers in such a crystal may hop as small polarons, which are left out.", "Coordinates of k are in the reciprocal axes of the conventional cell.", "The remaining notes are on the crystal's structure and ground state.", "In our tests on five chlorides and bromides, the gap in r²SCAN with a U was up to 1.5 eV too narrow. We have tested no fluoride, whose gap may be several eV too narrow.", "r²SCAN+U can choose the wrong magnetic order, or give one to a crystal that really has none."], "caution": "Some of these results are doubtful; see the notes after them.", "structure": {"cell": {"a": 4.692, "b": 5.606, "c": 7.664, "alpha": 85.51, "beta": 88.04, "gamma": 87.7}, "sites": [["Fe", "1a", 0, 0, 0], ["Fe", "1a", 0.0014, 0.3732, 0.6773], ["Fe", "1a", 0.4368, 0.5308, 0.9985], ["Fe", "1a", 0.4643, 0.8444, 0.6688], ["Fe", "1a", 0.5033, 0.1848, 0.3335], ["Fe", "1a", 0.9446, 0.7153, 0.3359], ["O", "1a", 0.1757, 0.0611, 0.7697], ["O", "1a", 0.1783, 0.7221, 0.1124], ["O", "1a", 0.2773, 0.5596, 0.7727], ["O", "1a", 0.7756, 0.6511, 0.5669], ["O", "1a", 0.7871, 0.9971, 0.2237], ["F", "1a", 0.1764, 0.3865, 0.431], ["F", "1a", 0.2736, 0.8816, 0.44], ["F", "1a", 0.273, 0.2294, 0.0945], ["F", "1a", 0.6781, 0.5029, 0.221], ["F", "1a", 0.6768, 0.8147, 0.9023], ["F", "1a", 0.6815, 0.1517, 0.5843], ["F", "1a", 0.7728, 0.3242, 0.9091]], "relaxed_in": "r²SCAN+U (U = 2.5 eV on Fe)", "starting_structure": "a calculated one from the Materials Project"}, "values": {"electron_mass_mₑ": 47, "electron_masses_by_direction_mₑ": {"at 3° from [01−1]": 26, "along a": "over 50", "at 15° from [011]": "over 50"}, "electron_density_of_states_mass_mₑ": 21, "effective_density_of_conduction_states_at_300_K_per_cm3": 2.3e+21, "conduction_bottom_at": "zone-boundary point k = (0, 0, 0.5)", "distance_to_the_next_conduction_band_of_its_spin_eV": 0.01, "distance_to_the_conduction_bottom_of_the_other_spin_eV": 0.01, "hole_mass_mₑ": "over 50", "hole_masses_by_direction_mₑ": {"at 20° from [11−1]": 42, "at 19° from [101]": "over 50", "at 10° from [1−1−1]": "over 50"}, "hole_density_of_states_mass_mₑ": 16, "effective_density_of_valence_states_at_300_K_per_cm3": 1.6e+21, "valence_top_at": "zone-boundary point k = (0.5, 0.5, 0)", "distance_to_the_next_valence_band_of_its_spin_eV": 0.88, "distance_to_the_valence_top_of_the_other_spin_eV": 1.1}, "ground_state": {"method": "r²SCAN+U", "program": "dft", "energy_above_hull_meV_per_atom": 43, "magnetic_order": "ferrimagnetic"}, "notes_on_the_results": {"notes": ["Electrons, whose edge lies at the zone-boundary point k = (0, 0, 0.5): 25.8 mₑ at 3° from [01−1], 62 along a and 120 at 15° from [011], with a harmonic mean of 47.3. Their density-of-states mass, that of one band with both spins which would hold as many carriers as all their valleys do, is 20.5 mₑ. At the edge's own wavevector, the next band of its spin lies 0.20 eV higher. Among the states within 0.1 eV of the edge, that vertical distance falls to about 0.01 eV. The other spin's edge lies about 0.01 eV higher.", "Holes, whose edge lies at the zone-boundary point k = (0.5, 0.5, 0): 42.4 mₑ at 20° from [11−1], 81 at 19° from [101] and 300 at 10° from [1−1−1], with a harmonic mean of 76. Their density-of-states mass, that of one band with both spins which would hold as many carriers as all their valleys do, is 16.2 mₑ. At the edge's own wavevector, the next band of its spin lies 1.17 eV lower. Among the states within 0.1 eV of the edge, that vertical distance falls to about 0.88 eV. The other spin's edge lies about 1.10 eV lower.", "The remaining notes are on the crystal's structure and ground state.", "Another structure of this formula, one from the Materials Project in space group C2, lies 10 meV per atom below the crystal."], "on_the_method": {"known_error": "We have no test on magnets or on bands as narrow as its electrons' and holes', whose masses depend strongly on the functional and the U, and whose real carriers often hop as small polarons."}}, "run_times": {"this_property": ["r²SCAN+U single point with band energies, 5 runs (18 atoms, 192 k-points, spin-polarised): from 23 s (bands at 1 k-point) to 2.2 min (bands at 307 k-points) on 16 vCPUs, summing to 5.3 min.", "BoltzTraP2, band interpolation and Boltzmann transport (18 atoms, 12 bands, 413 irreducible k-points): 6 s on 4 vCPUs (Intel Xeon).", "Together these used 85 vCPU-minutes."]}}